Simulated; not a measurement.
{"formula": "Y2Ge9", "space_group": "Pmmn", "property": "electric field gradients and quadrupole couplings", "method": {"name": "r²SCAN", "program": "dft", "known_error": "In our tests on 74 crystals, 83 quadrupole couplings of various elements lay typically 10% from the measured ones, and within 25% four times in five, though small ones can be far off."}, "notes": ["The gradients are for atoms at rest. Vzz is the tensor's principal value of largest size. A coupling is the size of eQVzz/h, for the isotope's tabulated quadrupole moment Q (Stone, IAEA, INDC(NDS)-0833, 2021). A site's number counts its element's sites in the structure's order."], "caution": "Some of these results are doubtful; see the notes after them.", "values": {"sites": {"Y1": {"Vzz_1e21_V_per_m2": -1.78, "asymmetry": 0.11}, "Y2": {"Vzz_1e21_V_per_m2": 2.61, "asymmetry": 0.24}, "Ge1": {"Vzz_1e21_V_per_m2": -21.9, "asymmetry": 0.06, "Vzz_axis": "along c (towards a neighbouring Y)", "isotope": "73Ge", "quadrupole_coupling_size_MHz": 104, "highest_NQR_line_MHz": 17.3}, "Ge2": {"Vzz_1e21_V_per_m2": 6.21, "asymmetry": 0.92, "Vzz_axis": "at 46° to its shortest bond (to Ge)", "isotope": "73Ge", "quadrupole_coupling_size_MHz": 29.4, "highest_NQR_line_MHz": 4.55}, "Ge3": {"Vzz_1e21_V_per_m2": -8.3, "asymmetry": 0.76, "Vzz_axis": "at 20° to its shortest bond (to Ge)", "isotope": "73Ge", "quadrupole_coupling_size_MHz": 39.3, "highest_NQR_line_MHz": 6.24}, "Ge4": {"Vzz_1e21_V_per_m2": 5.5, "asymmetry": 0.42, "Vzz_axis": "at 60° to its shortest bond (to Ge)", "isotope": "73Ge", "quadrupole_coupling_size_MHz": 26.1, "highest_NQR_line_MHz": 4.28}, "Ge5": {"Vzz_1e21_V_per_m2": 7.55, "asymmetry": 0.72, "Vzz_axis": "at 85° to its shortest bond (to Ge)", "isotope": "73Ge", "quadrupole_coupling_size_MHz": 35.8, "highest_NQR_line_MHz": 5.7}}}, "structure": {"origin_choice": 2, "cell": {"a": 3.935, "b": 9.447, "c": 12.276}, "sites": [["Y", "2a", 0.25, 0.25, 0.1112], ["Y", "2a", 0.25, 0.25, 0.6307], ["Ge", "2a", 0.25, 0.25, 0.8694], ["Ge", "4e", 0.25, 0.5575, 0.2335], ["Ge", "4e", 0.25, 0.5807, 0.0294], ["Ge", "4e", 0.25, 0.5788, 0.5192], ["Ge", "4e", 0.25, 0.6021, 0.72]], "relaxed_in": "r²SCAN", "starting_structure": "a guess, made by putting other elements into another crystal's structure, and relaxing or resizing it with learned potentials"}, "ground_state": {"method": "r²SCAN", "program": "dft", "energy_above_hull_meV_per_atom": 115, "magnetic_order": "none"}, "notes_on_the_results": {"notes": ["By Löwdin's projections, Ge1's p orbital along the axis of Vzz holds 1.05 electrons, and the two across it 0.70 each on average; Ge3's p orbital along the axis of Vzz holds 1.00 electrons, and the two across it 0.85 each on average; Ge5's p orbital along the axis of Vzz holds 0.84 electrons, and the two across it 0.93 each on average. These counts move charge from anions to cations, so they compare only between sites with like neighbours, and to about 0.03 electron. In our tests such counts followed large changes of a gradient, but not always those of about 10%.", "At Y1 and Y2, a coarser mesh of k-points may change the gradient by up to a quarter, or by 0.04 × 10²¹ V/m² where it is small.", "Where the asymmetry is near 1, Vzz's sign and axis say little."]}, "run_times": {"this_property": ["r²SCAN single point with electric field gradients, 2 runs (22 atoms): 23 s (192 k-points) and 34 s (440 k-points) on 16 vCPUs (AMD EPYC).", "r²SCAN single point (22 atoms, 192 k-points): 27 s on 16 vCPUs (AMD EPYC).", "Together these used 22 vCPU-minutes."]}}